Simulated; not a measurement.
{"material": "amorphous In₈₉W₁₁ oxide", "nominal_atomic_percent": {"In": 33.4, "O": 62.48, "W": 4.13}, "how_its_cells_were_made": "The learned potential PET-MAD-S 1.6 cooled 6 melts of about 98 atoms (starting temperature 3100 to 3500 K) at 69 to 76 K/ps, with its pressure corrected to DFT's, to 45% of their starting temperature, and then to 300 K in a few ps. VASP, in r²SCAN+rVV10 without spin, then relaxed each glass's atoms and volume at 0 K. Springs kept the hot anions from pairing. So fast a quench leaves more disorder than a real glass has, and the composition may really crystallise or unmix.", "cell": "Number 6 of 6. One cell's values scatter about the glass's.", "atoms_in_the_cell": {"In": 32, "O": 60, "W": 4}, "structure": {"method": "A learned potential's quench, last relaxed in r²SCAN+rVV10 by our DFT code.", "cubic_cell_side_angstrom": 10.838, "positions_angstrom": {"In": [[7.48, 4.22, 5.37], [3.9, 1.49, 9.25], [5.85, 1.03, 6.01], [2.41, 6.72, 7.63], [9.33, 7.45, 4.46], [9.3, 4.86, 10.77], [2.7, 9.35, 10.52], [6.55, 3.42, 0.17], [4.28, 3.64, 5.04], [1.28, 1.34, 0.7], [1.41, 3.42, 6.86], [5.66, 0.61, 2.53], [4.8, 6.37, 0.06], [0.46, 0.57, 8.45], [0.88, 9.09, 6.2], [1.97, 4.39, 9.74], [1.42, 6.7, 1.22], [8.83, 1.24, 0.63], [7.99, 8.42, 1.84], [6.41, 7.59, 5.34], [8.8, 0.05, 4.05], [4.96, 4.4, 8.11], [8.62, 2.52, 7.99], [4.59, 9.34, 7.55], [9.98, 6.04, 7.34], [6.51, 5.47, 2.62], [0.36, 9.47, 2.26], [10.06, 8.31, 9.59], [8.34, 9.76, 6.96], [1.95, 0.92, 4.66], [1.73, 5.81, 4.5], [7.13, 6.71, 8.38]], "O": [[4.74, 10.41, 10.3], [8.34, 7.55, 6.81], [6.34, 7.12, 1.43], [2.96, 3.09, 8.18], [0.45, 4.78, 3.08], [9.14, 3.37, 4.24], [6.05, 8.46, 9.07], [7.02, 1.75, 1.34], [10.5, 0.78, 10.43], [4.22, 9.8, 2.91], [3.25, 4.49, 3.38], [6.86, 0.78, 4.19], [0.93, 5.11, 8.0], [3.55, 5.68, 9.1], [4.75, 0.52, 7.64], [2.9, 4.89, 6.06], [7.98, 1.04, 6.7], [7.36, 0.33, 9.57], [5.02, 4.52, 1.23], [3.3, 7.62, 0.56], [0.43, 7.75, 7.83], [4.68, 7.32, 4.13], [1.82, 2.48, 2.47], [4.39, 2.1, 1.91], [10.65, 6.18, 5.37], [2.12, 7.4, 3.09], [8.49, 4.47, 7.16], [6.01, 3.98, 3.93], [8.17, 8.78, 10.58], [3.97, 1.59, 4.84], [2.65, 5.02, 0.91], [8.52, 3.04, 9.99], [9.06, 6.42, 9.29], [1.61, 9.71, 4.1], [10.02, 7.69, 2.46], [9.79, 9.47, 5.35], [6.35, 9.46, 6.38], [2.69, 2.73, 0.02], [10.68, 1.13, 3.81], [7.69, 8.76, 3.91], [1.98, 10.43, 1.46], [2.28, 7.56, 5.69], [1.17, 2.96, 4.89], [0.67, 8.44, 0.2], [6.23, 5.37, 9.67], [6.52, 9.93, 1.3], [7.65, 6.1, 4.37], [3.01, 8.56, 8.49], [5.71, 6.23, 6.89], [1.4, 0.2, 6.61], [10.7, 2.45, 7.89], [9.81, 9.96, 8.35], [9.26, 10.38, 2.03], [2.18, 0.35, 9.61], [10.19, 2.68, 1.65], [3.85, 9.55, 5.51], [5.82, 3.23, 6.51], [7.92, 4.62, 1.34], [0.39, 5.4, 10.76], [5.47, 2.79, 9.41]], "W": [[3.31, 3.54, 1.83], [10.67, 3.08, 3.38], [3.43, 8.65, 4.02], [6.51, 9.83, 10.3]]}}, "density": {"method": "The volume that VASP's r²SCAN+rVV10 gave after the learned potential's quench.", "known_error": "It was 4% from the measured density (root mean square) in 45 oxide glasses and dense films.", "g_per_cm3": 7.0}, "thermal_conductivity": {"method": "Calculated by the harmonic theory of Allen and Feldman, in r²SCAN+rVV10 without spin, by our plane-wave PAW DFT code. That relaxed the cell's atoms again at its volume, to 0.003 eV/Å, and found its force constants by perturbation theory, at 500 eV and Γ. They were interpolated to 4×4×4 wavevectors, with the long-ranged forces of the Born charges. A mode's diffusivity sums its couplings to the others by the heat flux, and we gave that sum's delta function a Gaussian's standard deviation of 1 meV, which is four spacings of the lower half of the modes. The modes have Bose–Einstein statistics, and the structure is frozen at every temperature. Anharmonicity, the long free paths of sound waves, any electrons' heat and a film's interfaces are left out.", "known_error": "It usually reads low, and it failed its check on films. For about 55 bulk oxide glasses at room temperature, it gave a median 0.8 of the measured value, and 0.65 to 1.1 for eight in ten. About a quarter of those were measured as diffusivities, which we multiplied by our own heat capacities. For 19 oxide and nitride films the median was 0.8 too, but that range was 0.5 to 1.6, and it predicted the changes between one laboratory's films no better than assuming none. In–Zn and In–Ga–Zn oxides read 0.45 to 0.75, and no oxide of Hf or Zr could be checked. Other temperatures are nearly unchecked, and the cold values can be much lower still, as Si₃N₄'s was at 100 K.", "at_300_k_w_per_m_k": 0.781, "along_x_y_and_z_at_300_k_w_per_m_k": [0.814, 0.735, 0.793], "by_temperature_w_per_m_k": {"100 K": 0.456, "150 K": 0.586, "200 K": 0.676, "250 K": 0.738, "300 K": 0.781, "400 K": 0.832, "500 K": 0.86, "600 K": 0.877}}, "dielectric_response": {"method": "Perturbation theory in r²SCAN+rVV10 by our DFT code, on a shifted 2×2×2 mesh, with the ions' part from the harmonic modes at Γ. One soft mode can dominate that part in a cell.", "known_error": "These weren't themselves checked against measurements. In 356 oxide cells both constants were a median 2% above those of a method in VASP, whose static constant erred by about 25% against measured oxides. That one was 1.6 to 1.8 times too high for five of nine films with much La or Zr, and only 0.4 to 0.6 of the four highest measured constants, those of Nb₂O₅, SrTa₂O₆, LaLuO₃ and a bismuth borate.", "electronic_dielectric_constant": 4.54, "static_dielectric_constant": 18.3, "mean_born_charges_e": {"In": 3.34, "O": -2.19, "W": 6.12}}, "run_times": ["r²SCAN+rVV10 relaxation, perturbation theory with a field and Allen–Feldman sums in our DFT code (96 atoms): 635 s on 16 vCPUs (AMD EPYC)."]}